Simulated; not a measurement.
{"formula": "HfZrBi", "space_group": "I4mm", "property": "relaxed structure and formation energy", "method": {"name": "r²SCAN", "program": "dft", "known_error": "On compounds other than oxides and halides in our tests, it missed measured formation enthalpies by 0.06 eV per atom and volumes by 1.6% on average. Its competing phases and elements may have used any of our builds. Put on one zero, their energies agreed within 0.13 meV per atom in nine of ten, but about one magnetic run in fifty ended in another state."}, "notes": ["A learned potential took the relaxation's first steps, and DFT finished it. No distortion of lower symmetry was looked for, except any that an order of spins or orbitals brings, so the crystal may be unstable against one.", "The values with spin–orbit coupling rest on a further run, with no atom moved and the spins started along c. All the others leave it out. In our tests on four compounds of Pb, formation energies lay 0.12 eV per atom below measured enthalpies on average without the coupling, and 0.03 below with it.", "The hull is built from a list of measured and predicted phases of these elements, in the same method. Most of those were relaxed by a learned potential and then loosely by DFT, which in a few left the potential's cell as it was.", "In our tests the cohesive energies of 22 transition metals missed by 0.4 eV per atom on average, and a compound carries its elements' errors in proportion.", "Without spin–orbit coupling, which lowers free atoms of Tl, Pb, Bi and Po, the cohesive energy is too high.", "The states at the Fermi level are averaged over about 0.1 eV.", "The formation energy is relative to hcp Hf, ω-Zr (lower in r²SCAN than its usual form) and rhombohedral Bi.", "Our list of phases has no other structure of this formula, so none was compared."], "caution": "Some of these results are doubtful; see the notes after them.", "values": {"formation_energy_eV_per_atom": -0.27, "energy_above_hull_meV_per_atom": 61, "cohesive_energy_eV_per_atom": 5.05, "band_gap_eV": 0.0, "states_at_fermi_level_per_eV_per_atom": 0.59, "unenhanced_sommerfeld_coefficient_mJ_per_K2_per_mol_of_atoms": 1.4, "density_g_per_cm3": 11.42, "volume_Å3_per_atom": 23.21, "magnetic_order": "antiferromagnetic", "kind_of_order_is_decided_in_this_method": false, "net_moment_μB_per_formula_unit": 0.0, "formation_energy_with_spin_orbit_eV_per_atom": -0.238, "band_gap_with_spin_orbit_eV": 0.0, "states_at_fermi_level_with_spin_orbit_per_eV_per_atom": 0.6, "dimensions_of_bonding": 3, "is_polar": true, "nearest_neighbours_Å": {"Hf–Bi": 3.11, "Zr–Bi": 3.12}, "neighbours": {"Hf": "5 Bi (4 at 3.11 and 1 at 3.27 Å), 5 Zr (4 at 3.16 and 1 at 3.19 Å) and 4 Hf at 3.78 Å", "Zr": "5 Bi (4 at 3.12 and 1 at 3.27 Å), 5 Hf (4 at 3.16 and 1 at 3.19 Å) and 4 Zr at 3.78 Å", "Bi": "5 Hf (4 at 3.11 and 1 at 3.27 Å) and 5 Zr (4 at 3.12 and 1 at 3.27 Å)"}, "shortest_distances_of_other_pairs_Å": {"Bi–Bi": 3.78}, "lowest_mixture_of_other_formulas": [{"formula": "Zr10Bi7", "space_group": "P-31m", "share_of_atoms": 0.405, "formation_energy_eV_per_atom": -0.463, "structure_is_by_analogy": true}, {"formula": "Hf2ZrBi", "space_group": "Cmcm", "share_of_atoms": 0.381, "formation_energy_eV_per_atom": -0.256, "structure_is_by_analogy": true}, {"formula": "Hf2Bi", "space_group": "C2/m", "share_of_atoms": 0.214, "formation_energy_eV_per_atom": -0.212, "structure_is_from": "the Materials Project"}], "energy_above_that_mixture_meV_per_atom": 61}, "structure": {"cell": {"a": 3.784, "c": 9.727}, "sites": [["Hf", "2a", 0, 0, 0], ["Zr", "2a", 0, 0, 0.3274], ["Bi", "2a", 0, 0, 0.6633]], "relaxed_in": "r²SCAN", "before_relaxation": {"source": "a calculated one from the Alexandria database", "space_group": "I4mm", "cell": {"a": 3.79, "c": 9.807}, "sites": [["Hf", "2a", 0, 0, 0], ["Zr", "2a", 0, 0, 0.3305], ["Bi", "2a", 0, 0, 0.6651]]}}, "notes_on_the_results": {"notes": ["The magnetic order is undecided, since the lowest states are too close to rank with confidence. DFT often gives a metal weak moments that the real one lacks, so this one's may not be real."]}, "run_times": {"relaxation_and_ground_state": ["The learned potential PET-MAD, first guess at the structure, which DFT may not use (3 atoms): 11 s on 4 vCPUs (AMD EPYC).", "r²SCAN single point, 7 runs: from 7 s (3 atoms, 512 k-points, light settings) to 56 s (6 atoms, 288 k-points, spin-polarised, light settings) on 4 vCPUs (Intel Xeon), summing to 2.5 min.", "r²SCAN single point (6 atoms, 1,600 k-points, spin-polarised): 20 s on 16 vCPUs (Intel Xeon).", "r²SCAN relaxation (3 atoms, 576 k-points, spin-polarised, 5 steps): 41 s on 4 vCPUs (Intel Xeon).", "r²SCAN relaxation, 3 runs (spin-polarised): from 18 s (3 atoms, 3,200 k-points, 5 steps) to 42 s (6 atoms, 1,600 k-points, 4 steps) on 16 vCPUs, summing to 1.7 min.", "r²SCAN single point with band energies (6 atoms, 1,600 k-points, bands at 160 k-points, spin-polarised): 16 s on 16 vCPUs (AMD EPYC).", "r²SCAN single point with density of states (6 atoms, 128 k-points, 1,024-point k-mesh for the density of states, spin-polarised): 47 s on 4 vCPUs (Intel Xeon).", "r²SCAN+SOC single point with density of states (6 atoms, 128 k-points, 1,024-point k-mesh for the density of states): 15 s on 16 vCPUs (AMD EPYC).", "Together these used 57 vCPU-minutes."]}}